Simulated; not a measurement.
{"material": "amorphous La₂O₃", "defect": "Ru in place of La", "method": "These results are calculated by density functional theory, in the hybrid HSE06 unless a key names another functional. The film is modelled by 6 periodic cells, with no surface, which were chosen from 9 for a low energy and a wide gap. First the learned potential PET-MAD-S 1.6 quenched them from the melt at about 400 K/ps, with springs to keep hot anions from pairing. r²SCAN then aged each by keeping whichever of over 100 local disturbances lowered it, and r²SCAN+rVV10 relaxed it to zero stress. Plain r²SCAN then relaxed its atoms once more. Each site is a random La atom of a cell. The film only relaxes about the defect, and isn't melted or annealed with it, so an impurity that was there during growth may be bonded otherwise. Our plane-wave PAW DFT code relaxed each charge at fixed volume and spin, first in r²SCAN (500 eV) from distorted starts and from the neighbouring charges' structures, and then in HSE06 (450 eV) from the best of those, at Γ. Spin–orbit coupling and zero-point motion are left out. Charged cells have Kumagai and Oba's correction, and vertical levels that of Gake et al., both in our own code, with the film's dielectric constants from perturbation theory in r²SCAN, at Γ in one to three of its cells.", "known_error": "In our tests, mostly on vacancies, H and main-group guests in oxides and nitrides, a site's thermodynamic level in HSE06 moved by 0.05 eV in VASP at the same structures (root mean square), by 0.2 in a cell four times as large, and by 0.2 with 60% more starts, which moved a mean of six sites by 0.1. Most hardly moved, and a few by 1 eV or more. Those starts moved HSE06's vertical levels by 0.4 eV, and formation energies in both HSE06 and r²SCAN by 0.2, apart from two sites in Si₃N₄. Where we compared them, HSE06's gaps of such cells lay from about 1.5 eV under measured ones (SiO₂ and AlN) to about 1 over (Nb₂O₅), so whether a level near an edge is in a real film's gap isn't settled.", "check_against_measurements": "In HSE06, eleven vertical levels in amorphous oxides were 0.9 eV from measured absorption, photoemission and detrapping energies (root mean square), which misses our bar of 0.6, though an absorption also has the attraction that these leave out. The error in a change was 1.2 eV, against 2.1 for predicting none. HSE06's thermodynamic levels in two silicate glasses failed against redox potentials in melts: under 80% of pairs were in order, and changes were worse than predicting none. A melt compensates each charge and these cells don't, and the errors follow the defect's charge, by about 1 eV for each unit.", "definitions": "A level is the Fermi level at which two relaxed charges are equal in energy, whatever barrier lies between them. A vertical level keeps the atoms of its first charge, and has no attraction between electron and hole. Each method's edges are its own highest filled and lowest empty levels of the same cell with nothing added. They can be tail states, and they and the film's own traps can lie on the miscoordinated atoms that a fast quench leaves. U is the level at which a charge gains an electron less that at which it loses one. It is given only at sites where every carrier is on or beside the defect, and the spin on the Ru changes in both steps with no bond between anions made or broken, so its mean needn't be the difference of the mean levels. A carrier counts as spread if under about half of it lies in a sphere of 15 atoms' volume. So small a cell can't hold a shallow, hydrogen-like state. A state with no unpaired electron is spin-restricted. Each method has its own state of each charge, which is the lowest that it found, except that one with a spread carrier has to be 0.7 eV lower to count, and one with a carrier trapped elsewhere 0.5 eV. Charges that weren't tried can be lower, as the film itself can trap further carriers. A bond is any contact within 0.45 Å of the covalent radii's sum that no third atom bridges at over 80°. Formation energies have the Fermi level at the method's own valence edge, and exchange atoms with hcp Ru and double hcp La. They leave out what the glass itself gained, where undoing the defect shows a gain. If the Ru held all the change, its formal valence would be the charge plus 3. An atom's spin or share is that in its Voronoi cell.", "charges_tried": ["+3", "+2", "+1", "0", "−1"], "site": "6 of 6", "caution": "Some of these results are doubtful; see the notes after them.", "place_angstrom": [2.46, 9.59, 0.31], "bonds_of_the_La_that_was_there_in_r2scan": "O at 2.39, O at 2.43, O at 2.45, O at 2.47, O at 2.54, O at 2.63, O at 2.96 Å", "the_host_cells_atoms_by_number_of_bonds_in_r2scan": {"La": {"5": 3, "6": 23, "7": 14, "8": 2}, "O": {"3": 3, "4": 44, "5": 16}}, "structure_before_relaxing_made_from_the_r2scan_host": {"lattice_angstrom": [[11.763, 0.133, 0.508], [0.148, 12.619, -0.641], [0.507, -0.644, 12.442]], "positions_angstrom": {"La1": [4.9, 6.65, 0.11], "La2": [3.25, 6.05, 3.95], "La3": [11.26, 0.66, 9.32], "La4": [10.27, 8.8, 2.62], "La5": [2.39, 3.33, 6.77], "La6": [8.41, 4.09, 10.87], "La7": [2.24, -0.14, 11.68], "La8": [8.56, 5.63, 2.0], "La9": [11.44, 1.19, 5.77], "La10": [11.15, 10.33, 11.17], "La11": [7.39, 9.09, 0.15], "La12": [10.57, 4.49, 8.13], "La13": [5.77, 4.69, 7.75], "La14": [5.37, 11.52, 13.13], "La15": [9.02, 0.75, 11.76], "La16": [5.88, 3.0, 1.33], "La17": [10.83, 2.67, 1.48], "La18": [8.22, 11.24, 5.18], "La19": [4.63, 0.29, 8.05], "La20": [3.09, 0.0, 4.68], "La21": [10.42, 10.08, 7.62], "La22": [5.29, 2.91, 4.64], "La23": [7.67, 7.21, 9.2], "La24": [2.41, 2.78, 2.23], "La25": [1.73, 9.49, 4.25], "La26": [8.2, 12.56, 1.99], "La27": [4.46, 2.84, 10.71], "La28": [0.79, 7.15, 7.1], "La29": [11.17, 6.83, 11.3], "La30": [8.42, 7.64, 5.76], "La31": [1.03, 3.37, 10.28], "La32": [7.15, 10.84, 9.11], "La33": [8.69, 2.94, 4.54], "La34": [11.38, 5.59, 4.7], "La35": [5.13, 8.79, 6.54], "La36": [3.19, 6.36, 9.71], "La37": [1.31, 6.09, 0.81], "La38": [11.7, 11.97, 2.15], "La39": [7.97, 1.79, 7.76], "La40": [2.54, 10.24, 7.99], "La41": [5.28, 9.07, 2.79], "O42": [1.47, 4.91, 2.9], "O43": [10.33, 1.34, 3.71], "O44": [7.55, 0.8, 4.77], "O45": [3.27, 7.17, 1.8], "O46": [4.41, 1.22, 3.04], "O47": [1.11, 7.24, 4.57], "O48": [9.79, 9.48, 5.41], "O49": [9.73, 9.42, 0.28], "O50": [0.74, 4.85, 6.16], "O51": [6.69, 0.79, 0.65], "O52": [1.86, 7.25, 11.5], "O53": [3.02, 7.94, 7.86], "O54": [6.02, 2.31, 9.01], "O55": [9.95, 2.95, 6.5], "O56": [3.56, 10.74, 2.41], "O57": [0.97, 1.09, 1.41], "O58": [6.95, 3.37, 6.25], "O59": [11.13, 8.57, 9.47], "O60": [6.77, 7.31, 1.73], "O61": [8.06, 9.31, 7.71], "O62": [3.36, 11.28, 6.01], "O63": [6.32, 3.8, 12.03], "O64": [1.75, 2.03, 4.67], "O65": [10.68, 6.77, 1.2], "O66": [4.11, 1.57, 6.24], "O67": [8.5, 3.43, 0.53], "O68": [10.13, 4.22, 3.13], "O69": [8.18, 4.81, 8.68], "O70": [12.67, 11.51, 9.62], "O71": [6.72, 9.39, 4.86], "O72": [3.74, 2.07, 0.28], "O73": [3.93, 10.87, 11.56], "O74": [0.88, 9.51, 6.49], "O75": [3.46, 4.86, 11.63], "O76": [0.66, 9.4, 2.09], "O77": [10.22, 12.44, 6.68], "O78": [3.91, 8.33, 4.59], "O79": [7.13, 3.88, 3.13], "O80": [4.99, 10.53, 8.24], "O81": [4.28, 4.15, 2.76], "O82": [9.38, 6.87, 3.82], "O83": [7.45, 9.13, 10.51], "O84": [1.0, 11.84, 3.81], "O85": [10.2, 6.61, 6.96], "O86": [9.74, 0.25, 0.97], "O87": [6.65, 10.83, 1.75], "O88": [8.63, 6.46, 11.32], "O89": [9.62, 11.54, 9.63], "O90": [4.85, 8.98, 0.29], "O91": [0.86, 3.81, 0.19], "O92": [3.5, 4.12, 8.79], "O93": [6.42, 6.92, 7.04], "O94": [0.72, 11.12, -0.45], "O95": [9.54, 11.03, 2.99], "O96": [9.22, 2.01, 9.71], "O97": [11.63, 1.48, 11.48], "O98": [3.16, 1.04, 9.76], "O99": [0.98, 5.73, 9.03], "O100": [10.74, 4.51, 10.67], "O101": [6.94, -0.33, 7.74], "O102": [5.66, 6.17, 9.94], "O103": [4.16, 4.63, 5.79], "O104": [12.28, 2.61, 8.56], "Ru105": [2.46, 9.59, 0.31]}}, "gap_in_hse06_ev": 4.62, "gap_in_r2scan_ev": 3.64, "levels": [{"charges": "+3/+2", "above_valence_edge_in_hse06_ev": 0.89, "below_conduction_edge_in_hse06_ev": 3.74, "above_valence_edge_in_r2scan_ev": 0.48}, {"charges": "+2/+1", "above_valence_edge_in_hse06_ev": 1.82, "below_conduction_edge_in_hse06_ev": 2.8, "above_valence_edge_in_r2scan_ev": 1.18}, {"charges": "+1/0", "above_valence_edge_in_hse06_ev": 1.87, "below_conduction_edge_in_hse06_ev": 2.76, "above_valence_edge_in_r2scan_ev": 1.34}, {"charges": "0/−1", "above_valence_edge_in_hse06_ev": 2.56, "below_conduction_edge_in_hse06_ev": 2.07, "above_valence_edge_in_r2scan_ev": 1.94}], "vertical_levels": [{"from_charge": "+3", "to_charge": "+2", "above_valence_edge_in_hse06_ev": 2.11, "below_conduction_edge_in_hse06_ev": 2.52}, {"from_charge": "+2", "to_charge": "+3", "above_valence_edge_in_hse06_ev": -0.06, "below_conduction_edge_in_hse06_ev": 4.69, "notes_on_hse06": ["Here it lies within the valence band."]}, {"from_charge": "+2", "to_charge": "+1", "above_valence_edge_in_hse06_ev": 2.79, "below_conduction_edge_in_hse06_ev": 1.84}, {"from_charge": "+1", "to_charge": "+2", "above_valence_edge_in_hse06_ev": 0.43, "below_conduction_edge_in_hse06_ev": 4.19}, {"from_charge": "+1", "to_charge": "0", "above_valence_edge_in_hse06_ev": 3.45, "below_conduction_edge_in_hse06_ev": 1.18}, {"from_charge": "0", "to_charge": "+1", "above_valence_edge_in_hse06_ev": 0.33, "below_conduction_edge_in_hse06_ev": 4.29}, {"from_charge": "0", "to_charge": "−1", "above_valence_edge_in_hse06_ev": 3.58, "below_conduction_edge_in_hse06_ev": 1.04}, {"from_charge": "−1", "to_charge": "0", "above_valence_edge_in_hse06_ev": 1.54, "below_conduction_edge_in_hse06_ev": 3.08}], "u_by_charge_in_hse06_ev": {"+2": 0.93, "+1": 0.05, "0": 0.69}, "gained_by_the_glass_itself_in_hse06_ev": 0.71, "gained_by_the_glass_itself_in_r2scan_ev": 0.68, "states_in_hse06": [{"charge": "+3", "unpaired_electrons": 2, "carriers": "on or beside the defect", "lowest_of_the_charges_tried_at_fermi_levels": "below 0.89 eV", "correction_included_in_hse06_ev": 0.4, "bonds_of_the_added_Ru": "O at 1.75, O at 1.78, O at 1.79, O at 1.93, O at 1.95 Å", "atoms_with_most_spin": [{"atom": "Ru105", "spin": 1.25}, {"atom": "O90", "spin": 0.21, "from_the_added_atom_angstrom": 1.9, "bonds": "Ru at 1.93, La at 2.52, La at 2.56, La at 3.09 Å"}, {"atom": "O94", "spin": 0.21, "from_the_added_atom_angstrom": 2.0, "bonds": "Ru at 1.95, La at 2.58, La at 2.62, La at 2.99, La at 3.13 Å"}, {"atom": "O52", "spin": 0.11, "from_the_added_atom_angstrom": 1.8, "bonds": "Ru at 1.75, La at 2.61, La at 2.68 Å"}], "unpaired_electrons_tried_in_either_method": [0, 2], "starts": {"HSE06": 2, "r²SCAN": 19}, "largest_force_ev_per_angstrom": 0.039, "relaxed_positions_of_atoms_that_moved_over_0.15_angstrom": {"La1": [5.03, 7.07, -0.23], "La2": [3.47, 5.91, 3.97], "La3": [11.34, 0.76, 8.93], "La4": [10.4, 9.42, 3.21], "La5": [2.15, 3.13, 7.0], "La6": [8.03, 4.2, 10.59], "La7": [2.04, 0.27, 11.32], "La8": [9.23, 5.76, 1.58], "La9": [10.69, 0.39, 5.49], "La10": [10.93, 10.47, 11.3], "La11": [7.51, 9.43, 0.09], "La12": [10.33, 4.21, 8.03], "La13": [5.74, 4.56, 7.62], "La14": [5.86, 12.25, 13.37], "La15": [9.18, 1.05, 11.65], "La16": [6.25, 3.81, 1.64], "La17": [10.99, 2.23, 1.69], "La18": [7.94, 10.78, 5.75], "La19": [4.29, -0.05, 8.29], "La20": [2.57, -0.19, 5.16], "La21": [10.23, 9.57, 7.87], "La22": [4.95, 2.5, 4.73], "La23": [7.67, 7.22, 8.89], "La24": [2.65, 2.84, 1.85], "La25": [1.84, 9.19, 4.35], "La26": [8.52, 12.38, 1.92], "La27": [4.49, 3.01, 10.9], "La28": [0.82, 6.88, 7.0], "La29": [10.78, 6.93, 10.65], "La30": [7.91, 7.21, 4.87], "La31": [0.64, 3.72, 10.62], "La32": [7.39, 10.89, 9.64], "La33": [8.49, 3.14, 4.4], "La34": [11.6, 5.5, 4.36], "La35": [4.97, 8.65, 6.58], "La36": [3.26, 6.23, 9.52], "La37": [1.57, 6.82, 0.93], "La38": [13.44, 11.25, 1.85], "La39": [7.8, 1.61, 7.86], "La40": [2.02, 9.93, 8.23], "O42": [1.65, 4.99, 2.54], "O43": [9.79, 1.42, 3.53], "O44": [6.76, 1.77, 3.02], "O45": [3.72, 7.32, 1.81], "O46": [3.56, 1.1, 3.39], "O47": [1.32, 6.99, 4.57], "O48": [9.4, 9.0, 5.47], "O49": [9.58, 10.16, 0.99], "O50": [0.37, 4.71, 6.06], "O51": [6.96, 0.12, -0.1], "O52": [3.66, 8.11, 11.29], "O53": [3.03, 7.77, 7.68], "O54": [6.34, 2.87, 9.29], "O55": [9.61, 2.52, 6.39], "O56": [3.3, 10.63, 2.86], "O57": [1.13, 0.81, 1.39], "O58": [6.77, 2.9, 6.12], "O59": [11.85, 9.07, 9.66], "O60": [6.61, 7.87, 1.45], "O61": [7.7, 9.43, 7.83], "O62": [3.52, 10.76, 6.27], "O63": [6.19, 4.27, 12.14], "O64": [0.85, 0.98, 6.2], "O65": [11.2, 6.36, 0.28], "O66": [3.79, 1.34, 6.48], "O67": [8.39, 3.75, 0.43], "O68": [10.36, 4.17, 2.88], "O69": [8.1, 4.95, 8.31], "O70": [13.41, 12.31, 9.01], "O71": [6.58, 9.09, 4.75], "O72": [4.57, 2.38, 0.68], "O73": [4.25, 10.87, 12.28], "O74": [0.62, 9.27, 6.39], "O75": [3.38, 5.34, 11.66], "O76": [0.82, 8.93, 1.92], "O77": [9.76, 12.12, 6.72], "O78": [3.96, 8.13, 4.65], "O79": [7.62, 5.15, 3.41], "O80": [4.48, 10.25, 9.21], "O81": [4.4, 4.02, 3.0], "O82": [9.97, 7.08, 3.38], "O83": [9.08, 9.22, 10.42], "O84": [0.65, 11.31, 3.46], "O85": [10.23, 7.13, 8.22], "O86": [9.82, 0.41, 0.85], "O87": [6.5, 10.98, 1.75], "O88": [8.29, 6.57, 11.2], "O89": [9.98, 11.75, 9.64], "O90": [5.52, 9.9, -1.38], "O91": [1.77, 3.17, -0.35], "O93": [6.45, 6.79, 6.67], "O94": [1.79, 10.95, -1.64], "O95": [9.21, 11.4, 3.85], "O96": [9.27, 2.14, 9.51], "O98": [3.96, 0.83, 10.3], "O99": [0.98, 5.86, 9.14], "O100": [10.33, 4.72, 10.35], "O101": [6.57, -0.45, 8.2], "O102": [5.66, 6.13, 9.6], "O103": [3.89, 4.37, 5.81], "O104": [12.19, 2.95, 8.99], "Ru105": [3.65, 10.39, -1.54]}}, {"charge": "+2", "unpaired_electrons": 1, "carriers": "on or beside the defect", "lowest_of_the_charges_tried_at_fermi_levels": "above 0.89 eV and below 1.82 eV", "correction_included_in_hse06_ev": 0.13, "bonds_of_the_added_Ru": "O at 1.74, O at 1.80, O at 1.86, O at 2.00, O at 2.10 Å", "atoms_with_most_spin": [{"atom": "Ru105", "spin": 0.68}, {"atom": "O52", "spin": 0.18, "from_the_added_atom_angstrom": 1.7, "bonds": "Ru at 1.74, La at 2.65, La at 2.71, La at 2.91 Å"}], "other_minima": [{"uncorrected_energy_over_this_in_hse06_ev": 0.39, "unpaired_electrons": 3}], "unpaired_electrons_tried_in_either_method": [1, 3], "starts": {"HSE06": 4, "r²SCAN": 30}, "largest_force_ev_per_angstrom": 0.024, "relaxed_positions_of_atoms_that_moved_over_0.15_angstrom": {"La1": [5.08, 7.11, -0.28], "La2": [3.41, 6.04, 3.92], "La3": [11.51, 0.72, 8.96], "La4": [10.47, 9.45, 3.26], "La5": [2.18, 3.3, 7.0], "La6": [8.11, 4.1, 10.62], "La7": [2.24, 0.24, 11.39], "La8": [9.32, 5.67, 1.57], "La9": [10.66, 0.33, 5.58], "La10": [11.31, 10.25, 11.72], "La11": [7.5, 9.54, 0.04], "La12": [10.38, 4.19, 8.06], "La13": [5.8, 4.58, 7.64], "La14": [5.84, 12.31, 13.35], "La15": [9.33, 0.81, 11.65], "La16": [6.32, 3.82, 1.63], "La17": [10.99, 2.16, 1.75], "La18": [8.0, 10.67, 5.92], "La19": [4.09, 0.04, 8.2], "La20": [2.58, -0.03, 5.02], "La21": [10.22, 9.75, 8.41], "La22": [4.98, 2.64, 4.7], "La23": [7.71, 7.21, 8.89], "La24": [2.68, 2.99, 1.82], "La25": [1.89, 9.43, 4.72], "La26": [8.5, 12.33, 2.06], "La27": [4.59, 2.98, 10.89], "La28": [0.68, 7.01, 7.06], "La29": [10.79, 6.86, 10.71], "La30": [7.84, 7.24, 4.76], "La31": [0.72, 3.66, 10.64], "La32": [6.71, 11.05, 9.64], "La33": [8.54, 3.14, 4.45], "La34": [11.6, 5.63, 4.35], "La35": [4.93, 8.67, 6.63], "La36": [3.23, 6.22, 9.49], "La37": [1.59, 6.98, 0.81], "La38": [13.46, 11.26, 1.83], "La39": [7.81, 1.56, 7.88], "La40": [2.0, 9.96, 8.45], "La41": [5.14, 9.25, 2.82], "O42": [1.65, 5.13, 2.52], "O43": [9.8, 1.38, 3.63], "O44": [6.77, 1.81, 3.04], "O45": [3.7, 7.41, 1.8], "O46": [3.59, 1.23, 3.34], "O48": [9.29, 8.84, 5.45], "O49": [9.45, 10.19, 1.24], "O50": [0.34, 4.79, 6.03], "O51": [6.9, 0.1, -0.26], "O52": [3.53, 8.05, 11.39], "O53": [2.96, 7.83, 7.66], "O54": [6.41, 2.87, 9.28], "O55": [9.62, 2.48, 6.46], "O56": [3.28, 10.7, 2.93], "O57": [1.18, 0.89, 1.46], "O58": [6.8, 2.92, 6.13], "O59": [12.08, 8.78, 9.87], "O60": [6.56, 7.98, 1.42], "O61": [7.76, 9.58, 8.17], "O62": [3.42, 10.74, 6.23], "O63": [6.25, 4.29, 12.12], "O64": [0.85, 0.92, 6.16], "O65": [11.27, 6.25, 0.28], "O66": [3.75, 1.49, 6.38], "O67": [8.44, 3.58, 0.42], "O68": [10.41, 4.15, 2.93], "O69": [8.14, 4.91, 8.34], "O70": [13.75, 12.48, 8.98], "O71": [6.52, 9.16, 4.8], "O72": [4.6, 2.44, 0.69], "O73": [4.23, 10.97, 12.21], "O74": [0.52, 9.44, 6.64], "O75": [3.39, 5.33, 11.62], "O76": [0.59, 9.12, 1.26], "O77": [9.74, 12.14, 6.89], "O78": [3.95, 8.18, 4.68], "O79": [7.66, 5.1, 3.35], "O80": [4.4, 10.21, 9.24], "O81": [4.42, 4.16, 2.97], "O82": [9.99, 7.09, 3.28], "O83": [9.52, 9.11, 10.7], "O84": [0.54, 11.13, 3.47], "O85": [10.19, 7.13, 8.38], "O87": [6.46, 11.07, 1.74], "O88": [8.26, 6.53, 11.16], "O89": [10.78, 11.59, 9.81], "O90": [5.48, 9.8, -1.37], "O91": [1.95, 3.16, -0.42], "O92": [3.56, 3.94, 8.8], "O93": [6.5, 6.85, 6.67], "O94": [1.58, 11.04, -1.46], "O95": [9.19, 11.38, 4.01], "O96": [9.3, 1.95, 9.57], "O97": [11.72, 1.56, 11.7], "O98": [4.28, 0.67, 10.36], "O100": [10.36, 4.6, 10.38], "O101": [6.41, -0.47, 8.11], "O102": [5.61, 6.16, 9.52], "O103": [3.9, 4.5, 5.8], "O104": [12.24, 2.91, 8.98], "Ru105": [3.54, 10.3, -1.46]}}, {"charge": "+1", "unpaired_electrons": 2, "carriers": "on or beside the defect", "lowest_of_the_charges_tried_at_fermi_levels": "above 1.82 eV and below 1.87 eV", "correction_included_in_hse06_ev": 0.01, "bonds_of_the_added_Ru": "O at 1.81, O at 1.89, O at 2.00, O at 2.04, O at 2.13 Å", "atoms_with_most_spin": [{"atom": "Ru105", "spin": 1.39}, {"atom": "O52", "spin": 0.21, "from_the_added_atom_angstrom": 1.8, "bonds": "Ru at 1.81, La at 2.62, La at 2.64, La at 2.69 Å"}, {"atom": "O73", "spin": 0.15, "from_the_added_atom_angstrom": 1.9, "bonds": "Ru at 1.89, La at 2.32, La at 2.63, La at 2.84 Å"}, {"atom": "O80", "spin": 0.12, "from_the_added_atom_angstrom": 2.0, "bonds": "Ru at 2.00, La at 2.37, La at 2.50, La at 2.80, La at 3.09 Å"}], "other_minima": [{"uncorrected_energy_over_this_in_hse06_ev": 0.23, "unpaired_electrons": 4}], "unpaired_electrons_tried_in_either_method": [0, 2, 4], "starts": {"HSE06": 4, "r²SCAN": 23}, "largest_force_ev_per_angstrom": 0.02, "relaxed_positions_of_atoms_that_moved_over_0.15_angstrom": {"La1": [5.05, 7.14, -0.28], "La2": [3.41, 6.05, 3.92], "La3": [11.5, 0.72, 8.98], "La4": [10.44, 9.46, 3.25], "La5": [2.17, 3.31, 7.0], "La6": [8.08, 4.12, 10.62], "La7": [2.38, 0.17, 11.4], "La8": [9.31, 5.67, 1.57], "La9": [10.65, 0.34, 5.58], "La10": [11.28, 10.29, 11.68], "La11": [7.47, 9.57, 0.01], "La12": [10.36, 4.2, 8.06], "La14": [5.77, 12.26, 13.32], "La15": [9.29, 0.83, 11.64], "La16": [6.29, 3.82, 1.62], "La17": [11.02, 2.14, 1.71], "La18": [7.98, 10.7, 5.93], "La19": [4.07, 0.02, 8.17], "La20": [2.55, -0.03, 4.97], "La21": [10.19, 9.74, 8.39], "La22": [4.98, 2.64, 4.7], "La23": [7.67, 7.25, 8.93], "La24": [2.67, 2.99, 1.82], "La25": [1.87, 9.43, 4.7], "La26": [8.47, 12.36, 2.05], "La27": [4.56, 3.03, 10.88], "La28": [0.68, 7.02, 7.07], "La29": [10.77, 6.87, 10.7], "La30": [7.85, 7.25, 4.82], "La31": [0.7, 3.65, 10.65], "La32": [6.57, 11.05, 9.67], "La33": [8.53, 3.14, 4.43], "La34": [11.6, 5.63, 4.35], "La35": [4.91, 8.7, 6.64], "La36": [3.21, 6.25, 9.54], "La37": [1.6, 6.98, 0.8], "La38": [13.49, 11.21, 1.76], "La39": [7.79, 1.58, 7.88], "La40": [2.0, 9.96, 8.46], "La41": [5.15, 9.24, 2.83], "O42": [1.64, 5.13, 2.53], "O43": [9.8, 1.39, 3.62], "O44": [6.79, 1.83, 3.06], "O45": [3.72, 7.37, 1.85], "O46": [3.58, 1.25, 3.33], "O48": [9.29, 8.86, 5.49], "O49": [9.45, 10.21, 1.23], "O50": [0.32, 4.79, 6.04], "O51": [6.88, 0.06, -0.23], "O52": [3.46, 7.94, 11.55], "O53": [2.96, 7.84, 7.68], "O54": [6.4, 2.91, 9.28], "O55": [9.6, 2.48, 6.45], "O56": [3.32, 10.73, 2.83], "O57": [1.19, 0.83, 1.46], "O58": [6.78, 2.94, 6.13], "O59": [12.05, 8.79, 9.84], "O60": [6.54, 8.02, 1.39], "O61": [7.71, 9.6, 8.17], "O62": [3.38, 10.76, 6.15], "O63": [6.24, 4.31, 12.12], "O64": [0.83, 0.93, 6.16], "O65": [11.25, 6.26, 0.29], "O66": [3.72, 1.49, 6.35], "O67": [8.39, 3.61, 0.4], "O68": [10.41, 4.14, 2.91], "O69": [8.13, 4.95, 8.33], "O70": [13.73, 12.47, 9.0], "O71": [6.52, 9.16, 4.8], "O72": [4.59, 2.44, 0.68], "O73": [4.29, 11.2, 11.89], "O74": [0.52, 9.44, 6.63], "O75": [3.35, 5.22, 11.61], "O76": [0.61, 9.07, 1.39], "O77": [9.74, 12.14, 6.88], "O78": [3.93, 8.19, 4.69], "O79": [7.66, 5.11, 3.35], "O80": [4.36, 10.38, 9.18], "O81": [4.4, 4.15, 2.97], "O82": [9.97, 7.09, 3.31], "O83": [9.5, 9.09, 10.67], "O84": [0.57, 11.17, 3.45], "O85": [10.18, 7.14, 8.36], "O87": [6.43, 11.07, 1.73], "O88": [8.25, 6.54, 11.17], "O89": [10.73, 11.6, 9.8], "O90": [5.45, 9.68, -1.42], "O91": [1.9, 3.1, -0.4], "O93": [6.47, 6.88, 6.7], "O94": [1.49, 10.98, -1.41], "O95": [9.16, 11.39, 4.0], "O96": [9.28, 1.97, 9.56], "O97": [11.64, 1.58, 11.71], "O98": [4.29, 0.77, 10.27], "O100": [10.35, 4.61, 10.38], "O101": [6.4, -0.44, 8.07], "O102": [5.59, 6.15, 9.55], "O103": [3.89, 4.5, 5.8], "O104": [12.24, 2.92, 8.99], "Ru105": [3.48, 10.22, -1.48]}}, {"charge": "0", "unpaired_electrons": 3, "carriers": "on or beside the defect", "lowest_of_the_charges_tried_at_fermi_levels": "above 1.87 eV and below 2.56 eV", "bonds_of_the_added_Ru": "O at 1.89, O at 1.93, O at 1.95, O at 2.00 Å", "atoms_with_most_spin": [{"atom": "Ru105", "spin": 2.24}, {"atom": "O52", "spin": 0.23, "from_the_added_atom_angstrom": 1.9, "bonds": "Ru at 1.89, La at 2.44, La at 2.50, La at 2.65 Å"}, {"atom": "O90", "spin": 0.19, "from_the_added_atom_angstrom": 1.9, "bonds": "Ru at 1.95, La at 2.49, La at 2.66, La at 2.72 Å"}, {"atom": "O73", "spin": 0.16, "from_the_added_atom_angstrom": 1.9, "bonds": "Ru at 1.93, La at 2.31, La at 2.47, La at 2.64 Å"}], "other_minima": [{"uncorrected_energy_over_this_in_hse06_ev": 0.29, "unpaired_electrons": 3}, {"uncorrected_energy_over_this_in_hse06_ev": 0.52, "unpaired_electrons": 1}], "unpaired_electrons_tried_in_either_method": [1, 3, 5], "starts": {"HSE06": 5, "r²SCAN": 25}, "largest_force_ev_per_angstrom": 0.019, "relaxed_positions_of_atoms_that_moved_over_0.15_angstrom": {"La1": [5.06, 7.11, -0.25], "La2": [3.42, 6.03, 3.93], "La3": [11.54, 0.72, 9.07], "La4": [10.37, 9.4, 3.34], "La5": [2.19, 3.28, 7.0], "La6": [8.1, 4.14, 10.63], "La7": [2.47, 0.12, 11.4], "La8": [9.3, 5.65, 1.57], "La9": [10.64, 0.36, 5.66], "La10": [11.29, 10.32, 11.7], "La11": [7.51, 9.56, 0.04], "La12": [10.39, 4.13, 8.1], "La14": [5.73, 12.19, 13.32], "La15": [9.23, 0.8, 11.64], "La16": [6.3, 3.77, 1.6], "La17": [11.03, 2.12, 1.69], "La18": [7.97, 10.68, 6.01], "La19": [4.08, -0.07, 8.05], "La20": [2.49, 0.01, 4.94], "La21": [10.22, 9.77, 8.44], "La22": [4.99, 2.64, 4.69], "La23": [7.71, 7.23, 8.88], "La24": [2.69, 2.97, 1.8], "La25": [1.81, 9.37, 4.62], "La26": [8.48, 12.36, 2.12], "La27": [4.59, 2.99, 10.85], "La28": [0.69, 6.97, 7.07], "La29": [10.81, 6.88, 10.73], "La30": [7.79, 7.23, 4.76], "La31": [0.74, 3.65, 10.69], "La32": [6.31, 11.08, 9.67], "La33": [8.55, 3.13, 4.43], "La34": [11.6, 5.59, 4.35], "La35": [4.91, 8.69, 6.62], "La36": [3.23, 6.25, 9.58], "La37": [1.65, 6.96, 0.8], "La38": [13.34, 11.2, 1.89], "La39": [7.78, 1.6, 7.9], "La40": [2.11, 9.87, 8.43], "La41": [5.13, 9.25, 2.8], "O42": [1.66, 5.09, 2.54], "O43": [9.84, 1.38, 3.65], "O44": [6.85, 1.82, 3.09], "O45": [3.78, 7.3, 1.83], "O46": [3.62, 1.28, 3.29], "O47": [1.23, 7.11, 4.66], "O48": [9.26, 8.81, 5.5], "O49": [9.54, 10.19, 1.27], "O50": [0.28, 4.74, 6.05], "O51": [6.84, 0.04, -0.27], "O52": [3.33, 7.71, 11.53], "O53": [2.95, 7.75, 7.63], "O54": [6.44, 2.94, 9.29], "O55": [9.59, 2.47, 6.47], "O56": [3.35, 10.83, 2.69], "O57": [1.21, 0.82, 1.47], "O58": [6.79, 2.96, 6.13], "O59": [12.12, 8.85, 9.92], "O60": [6.6, 8.0, 1.44], "O61": [7.74, 9.61, 8.27], "O62": [3.23, 10.87, 5.86], "O63": [6.25, 4.28, 12.12], "O64": [0.82, 1.01, 6.24], "O65": [11.27, 6.3, 0.33], "O66": [3.71, 1.51, 6.31], "O67": [8.39, 3.6, 0.4], "O68": [10.42, 4.13, 2.88], "O69": [8.18, 4.95, 8.33], "O70": [13.74, 12.36, 9.05], "O71": [6.51, 9.18, 4.79], "O72": [4.6, 2.4, 0.66], "O73": [4.49, 11.33, 11.57], "O74": [0.55, 9.37, 6.65], "O75": [3.31, 5.04, 11.6], "O76": [0.73, 8.94, 1.9], "O77": [9.79, 12.07, 6.96], "O79": [7.64, 5.08, 3.34], "O80": [4.53, 10.29, 8.38], "O81": [4.42, 4.14, 2.95], "O82": [9.92, 7.05, 3.34], "O83": [9.57, 9.09, 10.76], "O84": [0.58, 11.28, 3.56], "O85": [10.2, 7.2, 8.42], "O87": [6.48, 11.06, 1.75], "O88": [8.26, 6.56, 11.17], "O89": [10.71, 11.62, 9.86], "O90": [5.3, 9.62, -1.12], "O91": [1.92, 3.0, -0.44], "O92": [3.6, 3.96, 8.76], "O93": [6.5, 6.87, 6.68], "O94": [1.58, 10.89, -1.14], "O95": [9.15, 11.39, 4.08], "O96": [9.32, 1.98, 9.57], "O97": [11.62, 1.57, 11.71], "O98": [4.36, 0.68, 10.18], "O100": [10.38, 4.62, 10.42], "O101": [6.45, -0.37, 8.0], "O102": [5.63, 6.15, 9.55], "O103": [3.91, 4.49, 5.79], "O104": [12.29, 2.91, 9.06], "Ru105": [3.43, 10.14, -1.03]}}, {"charge": "−1", "unpaired_electrons": 2, "carriers": "on or beside the defect", "lowest_of_the_charges_tried_at_fermi_levels": "above 2.56 eV", "correction_included_in_hse06_ev": 0.09, "bonds_of_the_added_Ru": "O at 1.90, O at 1.94, O at 2.06, O at 2.14 Å", "atoms_with_most_spin": [{"atom": "Ru105", "spin": 1.59}, {"atom": "O52", "spin": 0.2, "from_the_added_atom_angstrom": 1.9, "bonds": "Ru at 1.90, La at 2.40, La at 2.48, La at 2.62 Å"}, {"atom": "O73", "spin": 0.15, "from_the_added_atom_angstrom": 1.9, "bonds": "Ru at 1.94, La at 2.30, La at 2.46, La at 2.57 Å"}], "unpaired_electrons_tried_in_either_method": [0, 2, 4], "starts": {"HSE06": 1, "r²SCAN": 18}, "largest_force_ev_per_angstrom": 0.008, "relaxed_positions_of_atoms_that_moved_over_0.15_angstrom": {"La1": [5.06, 7.14, -0.23], "La3": [11.56, 0.65, 9.08], "La4": [10.39, 9.4, 3.33], "La5": [2.18, 3.28, 7.02], "La6": [8.09, 4.12, 10.66], "La7": [2.47, 0.11, 11.41], "La8": [9.29, 5.62, 1.58], "La9": [10.65, 0.32, 5.68], "La10": [11.26, 10.28, 11.79], "La11": [7.46, 9.6, 0.06], "La12": [10.38, 4.09, 8.13], "La14": [5.6, 12.1, 13.4], "La15": [9.22, 0.75, 11.66], "La16": [6.28, 3.72, 1.61], "La17": [11.05, 2.09, 1.72], "La18": [7.98, 10.66, 6.03], "La19": [4.06, -0.11, 8.01], "La20": [2.5, 0.06, 4.84], "La21": [10.21, 9.76, 8.51], "La22": [5.0, 2.71, 4.72], "La23": [7.7, 7.24, 8.94], "La24": [2.69, 3.01, 1.8], "La25": [1.75, 9.43, 4.83], "La26": [8.46, 12.37, 2.15], "La27": [4.58, 2.96, 10.85], "La28": [0.67, 6.96, 7.13], "La29": [10.78, 6.84, 10.77], "La30": [7.79, 7.23, 4.77], "La31": [0.75, 3.62, 10.7], "La32": [6.26, 10.99, 9.75], "La33": [8.56, 3.12, 4.45], "La34": [11.58, 5.62, 4.37], "La35": [4.9, 8.67, 6.63], "La36": [3.24, 6.2, 9.58], "La37": [1.62, 6.97, 0.76], "La38": [13.39, 11.15, 1.8], "La39": [7.77, 1.57, 7.92], "La40": [2.15, 9.79, 8.74], "La41": [5.08, 9.3, 2.82], "O42": [1.63, 5.13, 2.56], "O43": [9.86, 1.36, 3.68], "O44": [6.88, 1.84, 3.17], "O45": [3.72, 7.34, 1.84], "O46": [3.64, 1.4, 3.31], "O47": [1.15, 7.17, 4.69], "O48": [9.27, 8.78, 5.5], "O49": [9.48, 10.2, 1.32], "O50": [0.26, 4.73, 6.06], "O51": [6.85, -0.04, -0.25], "O52": [3.33, 7.66, 11.49], "O53": [2.94, 7.75, 7.67], "O54": [6.44, 2.92, 9.32], "O55": [9.59, 2.42, 6.5], "O56": [3.54, 11.08, 2.45], "O57": [1.24, 0.83, 1.55], "O58": [6.8, 2.98, 6.17], "O59": [12.1, 8.73, 10.04], "O60": [6.53, 8.04, 1.46], "O61": [7.73, 9.59, 8.28], "O62": [3.33, 10.97, 5.67], "O63": [6.23, 4.28, 12.15], "O64": [0.82, 0.98, 6.23], "O65": [11.24, 6.24, 0.33], "O66": [3.7, 1.53, 6.28], "O67": [8.37, 3.57, 0.41], "O68": [10.42, 4.11, 2.91], "O69": [8.18, 4.94, 8.36], "O70": [13.75, 12.28, 9.05], "O71": [6.5, 9.16, 4.8], "O72": [4.59, 2.37, 0.67], "O73": [4.47, 11.32, 11.56], "O74": [0.57, 9.4, 6.82], "O75": [3.23, 4.97, 11.58], "O76": [0.63, 8.96, 1.65], "O77": [9.82, 12.02, 6.98], "O79": [7.65, 5.06, 3.35], "O80": [4.52, 10.29, 8.3], "O81": [4.42, 4.21, 2.94], "O82": [9.91, 7.04, 3.33], "O83": [9.54, 9.05, 10.78], "O84": [0.62, 11.18, 3.58], "O85": [10.18, 7.19, 8.45], "O87": [6.49, 11.08, 1.8], "O88": [8.27, 6.51, 11.21], "O89": [10.71, 11.59, 9.91], "O90": [5.4, 9.58, -1.17], "O91": [1.91, 2.98, -0.42], "O92": [3.62, 3.92, 8.76], "O93": [6.5, 6.86, 6.72], "O94": [1.45, 10.96, -1.15], "O95": [9.16, 11.38, 4.1], "O96": [9.31, 1.93, 9.6], "O97": [11.63, 1.54, 11.74], "O98": [4.33, 0.68, 10.16], "O100": [10.37, 4.56, 10.43], "O101": [6.44, -0.37, 7.93], "O102": [5.64, 6.11, 9.58], "O103": [3.88, 4.54, 5.8], "O104": [12.3, 2.85, 9.07], "Ru105": [3.41, 10.11, -1.04]}}], "notes_on_the_results": {"caution": ["This cell began to crystallise in the search, at one charge or more, by the strength of its Bragg reflections. So its levels and bonds needn't be an amorphous film's, and its searched states are given no formation energy."]}}